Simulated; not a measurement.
{"material": "amorphous Ga₀.₉Sn₀.₁O₁.₅₅ on GaN", "family": "amorphous insulators on GaN and silicon carbide", "design": {"channel": "GaN", "host": "Ga", "guest": "Sn", "share": 0.1, "nitrogen": 0}, "what": "one periodic stack of amorphous Ga₀.₉Sn₀.₁O₁.₅₅ and GaN(0001), with two interfaces", "formula": "Ga166Sn5H18N120O88", "method": "Quenched from the melt with the learned potential PET-MAD, and partly relaxed in r²SCAN with the channel's inner planes held. The barriers use this stack's line-up, HSE06 edges for the channel, and dielectric-dependent PBE0 edges for the vibrating glass. The channel is two mirrored halves, whose backs are capped with hydrogen and face each other across a gap.", "check_against_measurements": {"summary": "Barriers for holes were compared with 18 photoemission values from three groups, mostly of simple oxides on GaN. A change of insulator within one group's values was 0.63 eV off, against 1.03 eV for predicting no change, but among the metal oxides alone it was hardly better than predicting no change. Barriers for electrons failed the same check (1.6 eV off, no better than no change), and oxynitrides, the interface's own dipole and the other properties are unchecked.", "properties": {"barrier for holes": {"bar": "missed, with an error in a change of 0.63 eV, where 0.5 was allowed and predicting no change gives 1.03", "least_change_taken_as_resolved": "0.65 eV"}}, "failed": {"barrier for electrons": "an error in a change of 1.63 eV, against a bar of 0.50 and 1.60 for predicting no change"}}, "known_limit": "Against 12 measured cases on GaN and SiC, ten of this method's conduction edges were within about 0.8 eV, as often high as low. MgO's was about 3 eV too low, and that of an oxide of Al and Ti 1.5 eV too high. So a change in the barrier for electrons between insulators was no better than predicting none.", "caveats": ["By our own rule, a cell is partly crystallised if its cations' strongest Bragg peak is over half a perfect crystal's. Glassy ones have 0.15 to 0.4 of it, and some lie between.", "The hybrid's gaps of these glasses can miss those of real films by about 2 eV either way. Silica's is 9.9 eV against a measured 8.9 (Afanas'ev and Stesmans, 2000), and MgO's barriers on GaN are 2.3 eV for holes and 0.1 for electrons, against a measured 1.2 and 2.8 (Supardan and colleagues, 2019)."], "against_photoemission": "This very pair wasn't compared. In the check's Ga₂O₃ on GaN, the insulator's conduction edge over the channel's valence edge is 0.38 eV below one group's measured value, and the barrier for holes is within 0.1 eV of one group's measured value. This design may miss by another amount.", "quench_ps": 13.8, "partly_crystallised": false, "strongest_bragg_peak_of_the_cations": 0.224, "barriers_ev": {"electrons": 0.3, "holes": 0.884}, "r2scan_gap_at_one_k_point_ev": 1.838, "largest_force_left_ev_angstrom": 0.062, "structure_from_learned_potential": {"lattice_angstrom": [[9.567, 5.524, 0.0], [-9.567, 5.524, 0.0], [0.0, 0.0, 48.309]], "sites_fractional": [["Ga", 0.0029, 0.498, 0.5793], ["Ga", 0.1612, 0.8291, 0.5846], ["Ga", 0.0019, 0.0016, 0.5821], ["Ga", 0.169, 0.334, 0.58], ["Ga", 0.3354, 0.6663, 0.5798], ["Ga", 0.3337, 0.1658, 0.5815], ["Ga", 0.5034, 0.5016, 0.5828], ["Ga", 0.6701, 0.8331, 0.5793], ["Ga", 0.4975, 0.9961, 0.5799], ["Ga", 0.6655, 0.33, 0.5808], ["Ga", 0.8307, 0.6628, 0.5799], ["Ga", 0.8346, 0.1631, 0.5782], ["N", 0.1677, 0.6676, 0.568], ["N", 0.3282, 0.9962, 0.5686], ["N", 0.169, 0.1665, 0.5681], ["N", 0.3358, 0.4998, 0.5675], ["N", 0.5013, 0.8322, 0.5672], ["N", 0.5001, 0.3312, 0.5683], ["N", 0.667, 0.6661, 0.5667], ["N", 0.837, 0.9984, 0.5666], ["N", 0.6654, 0.1632, 0.567], ["N", 0.8335, 0.4949, 0.5675], ["N", 0.9988, 0.8336, 0.5685], ["N", 0.0024, 0.3314, 0.5663], ["Ga", 0.167, 0.6678, 0.5274], ["Ga", 0.3317, 0.999, 0.5278], ["Ga", 0.1669, 0.1663, 0.5274], ["Ga", 0.3343, 0.5001, 0.5273], ["Ga", 0.5002, 0.8332, 0.5268], ["Ga", 0.4999, 0.3333, 0.5276], ["Ga", 0.6663, 0.6661, 0.5269], ["Ga", 0.8343, 0.9994, 0.5266], ["Ga", 0.6662, 0.1663, 0.5268], ["Ga", 0.8331, 0.499, 0.527], ["Ga", 0.0004, 0.8338, 0.5279], ["Ga", 0.0008, 0.3333, 0.5264], ["N", 0.0, 0.5, 0.5138], ["N", 0.1667, 0.8333, 0.5138], ["N", 0.0, 0.0, 0.5138], ["N", 0.1667, 0.3333, 0.5138], ["N", 0.3333, 0.6667, 0.5138], ["N", 0.3333, 0.1667, 0.5138], ["N", 0.5, 0.5, 0.5138], ["N", 0.6667, 0.8333, 0.5138], ["N", 0.5, 0.0, 0.5138], ["N", 0.6667, 0.3333, 0.5138], ["N", 0.8333, 0.6667, 0.5138], ["N", 0.8333, 0.1667, 0.5138], ["Ga", 0.0, 0.5, 0.4733], ["Ga", 0.1667, 0.8333, 0.4733], ["Ga", 0.0, 0.0, 0.4733], ["Ga", 0.1667, 0.3333, 0.4733], ["Ga", 0.3333, 0.6667, 0.4733], ["Ga", 0.3333, 0.1667, 0.4733], ["Ga", 0.5, 0.5, 0.4733], ["Ga", 0.6667, 0.8333, 0.4733], ["Ga", 0.5, 0.0, 0.4733], ["Ga", 0.6667, 0.3333, 0.4733], ["Ga", 0.8333, 0.6667, 0.4733], ["Ga", 0.8333, 0.1667, 0.4733], ["N", 0.1667, 0.6667, 0.46], ["N", 0.3333, 1.0, 0.46], ["N", 0.1667, 0.1667, 0.46], ["N", 0.3333, 0.5, 0.46], ["N", 0.5, 0.8333, 0.46], ["N", 0.5, 0.3333, 0.46], ["N", 0.6667, 0.6667, 0.46], ["N", 0.8333, 1.0, 0.46], ["N", 0.6667, 0.1667, 0.46], ["N", 0.8333, 0.5, 0.46], ["N", 0.0, 0.8333, 0.46], ["N", 1.0, 0.3333, 0.46], ["Ga", 0.1667, 0.6667, 0.4195], ["Ga", 0.3333, 1.0, 0.4195], ["Ga", 0.1667, 0.1667, 0.4195], ["Ga", 0.3333, 0.5, 0.4195], ["Ga", 0.5, 0.8333, 0.4195], ["Ga", 0.5, 0.3333, 0.4195], ["Ga", 0.6667, 0.6667, 0.4195], ["Ga", 0.8333, 1.0, 0.4195], ["Ga", 0.6667, 0.1667, 0.4195], ["Ga", 0.8333, 0.5, 0.4195], ["Ga", 0.0, 0.8333, 0.4195], ["Ga", 1.0, 0.3333, 0.4195], ["N", 0.0, 0.5, 0.4063], ["N", 0.1667, 0.8333, 0.4063], ["N", 0.0, 0.0, 0.4063], ["N", 0.1667, 0.3333, 0.4063], ["N", 0.3333, 0.6667, 0.4063], ["N", 0.3333, 0.1667, 0.4063], ["N", 0.5, 0.5, 0.4063], ["N", 0.6667, 0.8333, 0.4063], ["N", 0.5, 0.0, 0.4063], ["N", 0.6667, 0.3333, 0.4063], ["N", 0.8333, 0.6667, 0.4063], ["N", 0.8333, 0.1667, 0.4063], ["Ga", 0.0, 0.5, 0.3658], ["Ga", 0.1667, 0.8333, 0.3658], ["Ga", 0.0, 0.0, 0.3658], ["Ga", 0.1667, 0.3333, 0.3658], ["Ga", 0.3333, 0.6667, 0.3658], ["Ga", 0.3333, 0.1667, 0.3658], ["Ga", 0.5, 0.5, 0.3658], ["Ga", 0.6667, 0.8333, 0.3658], ["Ga", 0.5, 0.0, 0.3658], ["Ga", 0.6667, 0.3333, 0.3658], ["Ga", 0.8333, 0.6667, 0.3658], ["Ga", 0.8333, 0.1667, 0.3658], ["N", 0.1667, 0.6667, 0.3525], ["N", 0.3333, 1.0, 0.3525], ["N", 0.1667, 0.1667, 0.3525], ["N", 0.3333, 0.5, 0.3525], ["N", 0.5, 0.8333, 0.3525], ["N", 0.5, 0.3333, 0.3525], ["N", 0.6667, 0.6667, 0.3525], ["N", 0.8333, 1.0, 0.3525], ["N", 0.6667, 0.1667, 0.3525], ["N", 0.8333, 0.5, 0.3525], ["N", 0.0, 0.8333, 0.3525], ["N", 1.0, 0.3333, 0.3525], ["H", 0.3333, 1.0, 0.3314], ["H", 0.1667, 0.1667, 0.3314], ["H", 0.3333, 0.5, 0.3314], ["H", 0.5, 0.8333, 0.3314], ["H", 0.6667, 0.6667, 0.3314], ["H", 0.6667, 0.1667, 0.3314], ["H", 0.8333, 0.5, 0.3314], ["H", 0.0, 0.8333, 0.3314], ["H", 1.0, 0.3333, 0.3314], ["Ga", 0.0047, 0.5035, 1.0], ["Ga", 0.1675, 0.8318, 0.9996], ["Ga", 0.9988, 0.0012, 0.0], ["Ga", 0.1673, 0.3327, 0.0008], ["Ga", 0.3333, 0.6649, 0.9987], ["Ga", 0.3341, 0.1704, 0.9997], ["Ga", 0.5034, 0.5013, 0.0018], ["Ga", 0.6661, 0.837, 0.9997], ["Ga", 0.501, 0.0043, 0.9987], ["Ga", 0.6671, 0.3345, 0.0013], ["Ga", 0.8307, 0.6685, 0.0005], ["Ga", 0.8334, 0.1673, 0.0024], ["N", 0.1718, 0.67, 0.0139], ["N", 0.3335, 0.0021, 0.012], ["N", 0.1663, 0.1653, 0.0134], ["N", 0.3341, 0.4998, 0.0134], ["N", 0.4981, 0.836, 0.0118], ["N", 0.4999, 0.3314, 0.0144], ["N", 0.6669, 0.6716, 0.014], ["N", 0.8326, 0.9996, 0.0141], ["N", 0.6653, 0.1666, 0.0137], ["N", 0.8356, 0.5031, 0.013], ["N", 0.0008, 0.8344, 0.0125], ["N", 0.0013, 0.3354, 0.0137], ["Ga", 0.1679, 0.6674, 0.0537], ["Ga", 0.3336, 0.0003, 0.0531], ["Ga", 0.1668, 0.1664, 0.0537], ["Ga", 0.3334, 0.5003, 0.0537], ["Ga", 0.4995, 0.8336, 0.053], ["Ga", 0.4997, 0.3326, 0.0542], ["Ga", 0.6669, 0.6677, 0.054], ["Ga", 0.8331, 0.9994, 0.0541], ["Ga", 0.6659, 0.1662, 0.054], ["Ga", 0.8342, 0.5006, 0.0536], ["Ga", 0.0005, 0.8336, 0.0534], ["Ga", 0.0006, 0.3342, 0.0539], ["N", 0.0, 0.5, 0.067], ["N", 0.1667, 0.8333, 0.067], ["N", 0.0, 0.0, 0.067], ["N", 0.1667, 0.3333, 0.067], ["N", 0.3333, 0.6667, 0.067], ["N", 0.3333, 0.1667, 0.067], ["N", 0.5, 0.5, 0.067], ["N", 0.6667, 0.8333, 0.067], ["N", 0.5, 0.0, 0.067], ["N", 0.6667, 0.3333, 0.067], ["N", 0.8333, 0.6667, 0.067], ["N", 0.8333, 0.1667, 0.067], ["Ga", 0.0, 0.5, 0.1075], ["Ga", 0.1667, 0.8333, 0.1075], ["Ga", 0.0, 0.0, 0.1075], ["Ga", 0.1667, 0.3333, 0.1075], ["Ga", 0.3333, 0.6667, 0.1075], ["Ga", 0.3333, 0.1667, 0.1075], ["Ga", 0.5, 0.5, 0.1075], ["Ga", 0.6667, 0.8333, 0.1075], ["Ga", 0.5, 0.0, 0.1075], ["Ga", 0.6667, 0.3333, 0.1075], ["Ga", 0.8333, 0.6667, 0.1075], ["Ga", 0.8333, 0.1667, 0.1075], ["N", 0.1667, 0.6667, 0.1208], ["N", 0.3333, 1.0, 0.1208], ["N", 0.1667, 0.1667, 0.1208], ["N", 0.3333, 0.5, 0.1208], ["N", 0.5, 0.8333, 0.1208], ["N", 0.5, 0.3333, 0.1208], ["N", 0.6667, 0.6667, 0.1208], ["N", 0.8333, 1.0, 0.1208], ["N", 0.6667, 0.1667, 0.1208], ["N", 0.8333, 0.5, 0.1208], ["N", 0.0, 0.8333, 0.1208], ["N", 1.0, 0.3333, 0.1208], ["Ga", 0.1667, 0.6667, 0.1613], ["Ga", 0.3333, 1.0, 0.1613], ["Ga", 0.1667, 0.1667, 0.1613], ["Ga", 0.3333, 0.5, 0.1613], ["Ga", 0.5, 0.8333, 0.1613], ["Ga", 0.5, 0.3333, 0.1613], ["Ga", 0.6667, 0.6667, 0.1613], ["Ga", 0.8333, 1.0, 0.1613], ["Ga", 0.6667, 0.1667, 0.1613], ["Ga", 0.8333, 0.5, 0.1613], ["Ga", 0.0, 0.8333, 0.1613], ["Ga", 1.0, 0.3333, 0.1613], ["N", 0.0, 0.5, 0.1745], ["N", 0.1667, 0.8333, 0.1745], ["N", 0.0, 0.0, 0.1745], ["N", 0.1667, 0.3333, 0.1745], ["N", 0.3333, 0.6667, 0.1745], ["N", 0.3333, 0.1667, 0.1745], ["N", 0.5, 0.5, 0.1745], ["N", 0.6667, 0.8333, 0.1745], ["N", 0.5, 0.0, 0.1745], ["N", 0.6667, 0.3333, 0.1745], ["N", 0.8333, 0.6667, 0.1745], ["N", 0.8333, 0.1667, 0.1745], ["Ga", 0.0, 0.5, 0.215], ["Ga", 0.1667, 0.8333, 0.215], ["Ga", 0.0, 0.0, 0.215], ["Ga", 0.1667, 0.3333, 0.215], ["Ga", 0.3333, 0.6667, 0.215], ["Ga", 0.3333, 0.1667, 0.215], ["Ga", 0.5, 0.5, 0.215], ["Ga", 0.6667, 0.8333, 0.215], ["Ga", 0.5, 0.0, 0.215], ["Ga", 0.6667, 0.3333, 0.215], ["Ga", 0.8333, 0.6667, 0.215], ["Ga", 0.8333, 0.1667, 0.215], ["N", 0.1667, 0.6667, 0.2283], ["N", 0.3333, 1.0, 0.2283], ["N", 0.1667, 0.1667, 0.2283], ["N", 0.3333, 0.5, 0.2283], ["N", 0.5, 0.8333, 0.2283], ["N", 0.5, 0.3333, 0.2283], ["N", 0.6667, 0.6667, 0.2283], ["N", 0.8333, 1.0, 0.2283], ["N", 0.6667, 0.1667, 0.2283], ["N", 0.8333, 0.5, 0.2283], ["N", 0.0, 0.8333, 0.2283], ["N", 1.0, 0.3333, 0.2283], ["H", 0.3333, 1.0, 0.2494], ["H", 0.1667, 0.1667, 0.2494], ["H", 0.3333, 0.5, 0.2494], ["H", 0.5, 0.8333, 0.2494], ["H", 0.6667, 0.6667, 0.2494], ["H", 0.6667, 0.1667, 0.2494], ["H", 0.8333, 0.5, 0.2494], ["H", 0.0, 0.8333, 0.2494], ["H", 1.0, 0.3333, 0.2494], ["Ga", 0.9259, 0.4161, 0.9055], ["Ga", 0.1753, 0.184, 0.6364], ["O", 0.8986, 0.4591, 0.8687], ["Sn", 0.3413, 0.4571, 0.7382], ["O", 0.9802, 0.8063, 0.9209], ["O", 0.6636, 0.997, 0.6579], ["Ga", 0.3666, 0.743, 0.8267], ["Ga", 0.8246, 0.2662, 0.7341], ["O", 0.3958, 0.6228, 0.7128], ["O", 0.5276, 0.4818, 0.9653], ["O", 0.5855, 0.411, 0.8255], ["O", 0.6765, 0.1162, 0.7184], ["O", 0.8139, 0.6312, 0.617], ["Sn", 0.0337, 0.3044, 0.778], ["Ga", 0.3875, 0.3485, 0.9429], ["O", 0.0524, 0.5374, 0.9636], ["Ga", 0.839, 0.3205, 0.6313], ["Ga", 0.9805, 0.6295, 0.8481], ["O", 0.8258, 0.1658, 0.9643], ["O", 0.3863, 0.306, 0.7893], ["O", 0.8591, 0.9449, 0.8253], ["Ga", 0.3277, 0.0063, 0.9449], ["Ga", 0.8103, 0.5511, 0.6916], ["O", 0.5555, 0.6954, 0.6601], ["O", 0.2585, 0.594, 0.8535], ["O", 0.0723, 0.1329, 0.7796], ["O", 0.5128, 0.1275, 0.6715], ["O", 0.0282, 0.3397, 0.9233], ["O", 0.1802, 0.838, 0.9609], ["O", 0.3839, 0.1132, 0.8336], ["O", 0.6525, 0.5256, 0.6742], ["O", 0.8838, 0.0362, 0.9155], ["O", 0.5211, 0.5111, 0.6193], ["O", 0.0086, 0.041, 0.6204], ["Ga", 0.8412, 0.133, 0.8896], ["O", 0.5604, 0.8639, 0.8174], ["Ga", 0.4871, 0.1455, 0.6344], ["O", 0.991, 0.2947, 0.7128], ["O", 0.0971, 0.8347, 0.8211], ["O", 0.1349, 0.6028, 0.9142], ["Ga", 0.3915, 0.2776, 0.8286], ["O", 0.9221, 0.7204, 0.7131], ["Ga", 0.1832, 0.5019, 0.634], ["O", 0.1302, 0.8085, 0.6217], ["Ga", 0.9881, 0.4423, 0.6894], ["O", 0.6634, 0.8474, 0.9611], ["O", 0.8612, 0.146, 0.7609], ["Sn", 0.8527, 0.3066, 0.8386], ["Ga", 0.7127, 0.6787, 0.7488], ["O", 0.1644, 0.3192, 0.9625], ["O", 0.2177, 0.4544, 0.7671], ["O", 0.8628, 0.7754, 0.6597], ["O", 0.7811, 0.8448, 0.7691], ["O", 0.8186, 0.6707, 0.962], ["Ga", 0.5119, 0.534, 0.9002], ["O", 0.2783, 0.3208, 0.8476], ["O", 0.2695, 0.8372, 0.7168], ["Ga", 0.0826, 0.7278, 0.7272], ["Ga", 0.7037, 0.8357, 0.8052], ["Ga", 0.2464, 0.1559, 0.7694], ["O", 0.5408, 0.5867, 0.8659], ["O", 0.6859, 0.1938, 0.8155], ["Ga", 0.6639, 0.5849, 0.8427], ["O", 0.9753, 0.0101, 0.9619], ["O", 0.2476, 0.2394, 0.7351], ["Ga", 0.6866, 0.1845, 0.9459], ["Ga", 0.8714, 0.852, 0.6945], ["O", 0.3328, 0.1665, 0.6217], ["Ga", 0.6712, 0.6281, 0.6408], ["Ga", 0.6824, 0.134, 0.6819], ["Ga", 0.8254, 0.0124, 0.6377], ["O", 0.6791, 0.3327, 0.9629], ["O", 0.3353, 0.6649, 0.6188], ["O", 0.7285, 0.1024, 0.8603], ["Ga", 0.3039, 0.2275, 0.6983], ["O", 0.3676, 0.8206, 0.671], ["Ga", 0.0334, 0.6685, 0.9399], ["O", 0.5056, 0.0371, 0.959], ["Ga", 0.9673, 0.8827, 0.8378], ["Ga", 0.0059, 0.1562, 0.696], ["Ga", 0.2536, 0.9461, 0.8459], ["Ga", 0.1616, 0.3854, 0.8489], ["Ga", 0.5799, 0.0298, 0.835], ["O", 0.8924, 0.0148, 0.673], ["O", 0.6623, 0.2936, 0.6197], ["O", 0.108, 0.9818, 0.8639], ["O", 0.3476, 0.642, 0.9606], ["Ga", 0.1153, 0.8955, 0.8954], ["O", 0.2482, 0.9966, 0.7684], ["O", 0.0075, 0.4699, 0.6177], ["O", 0.9116, 0.3893, 0.7649], ["O", 0.3974, 0.8961, 0.8501], ["O", 0.7416, 0.5444, 0.7689], ["Ga", 0.9013, 0.537, 0.7793], ["O", 0.9697, 0.0044, 0.7207], ["O", 0.1684, 0.5132, 0.6705], ["Ga", 0.1863, 0.836, 0.7867], ["O", 0.7623, 0.2261, 0.9111], ["O", 0.6407, 0.6977, 0.9206], ["Ga", 0.9822, 0.1783, 0.9447], ["O", 0.989, 0.2855, 0.8693], ["O", 0.2907, 0.9898, 0.9089], ["O", 0.9165, 0.5124, 0.8171], ["O", 0.3329, 0.1718, 0.9601], ["O", 0.5237, 0.5553, 0.7584], ["O", 0.4747, 0.9828, 0.6183], ["O", 0.1709, 0.2322, 0.6735], ["O", 0.0336, 0.3402, 0.8184], ["Ga", 0.3538, 0.9675, 0.689], ["O", 0.9431, 0.57, 0.6654], ["Sn", 0.8285, 0.8433, 0.9378], ["Ga", 0.5673, 0.4746, 0.7892], ["O", 0.6296, 0.6481, 0.8096], ["O", 0.5457, 0.4002, 0.9174], ["Ga", 0.2734, 0.6723, 0.697], ["O", 0.2666, 0.7373, 0.7976], ["O", 0.1398, 0.76, 0.8713], ["O", 0.6792, 0.8551, 0.6174], ["O", 0.8229, 0.4146, 0.7113], ["O", 0.3404, 0.46, 0.9206], ["O", 0.8635, 0.5232, 0.9246], ["Ga", 0.9179, 0.0169, 0.7563], ["Ga", 0.9702, 0.7118, 0.6408], ["Ga", 0.2714, 0.7036, 0.8863], ["O", 0.1856, 0.3444, 0.619], ["O", 0.8431, 0.1663, 0.6163], ["Sn", 0.501, 0.8273, 0.6414], ["O", 0.4324, 0.7734, 0.9061], ["O", 0.4308, 0.4143, 0.7046], ["O", 0.6964, 0.7317, 0.7135], ["Ga", 0.541, 0.5997, 0.692], ["O", 0.1031, 0.5798, 0.7157], ["O", 0.0386, 0.707, 0.7647], ["Ga", 0.696, 0.4895, 0.9428], ["Ga", 0.1868, 0.4914, 0.9402], ["Ga", 0.5044, 0.7391, 0.9368], ["O", 0.8548, 0.6961, 0.8516], ["O", 0.2551, 0.0556, 0.6872], ["O", 0.8486, 0.2832, 0.6671]]}, "structure_after_r2scan": {"lattice_angstrom": [[9.567, 5.524, 0.0], [-9.567, 5.524, 0.0], [0.0, 0.0, 48.309]], "sites_fractional": [["Ga", 0.003, 0.4984, 0.5794], ["Ga", 0.1608, 0.8295, 0.5845], ["Ga", 0.0016, 0.0021, 0.5821], ["Ga", 0.1689, 0.3341, 0.5803], ["Ga", 0.3354, 0.6667, 0.58], ["Ga", 0.3334, 0.1662, 0.5816], ["Ga", 0.5036, 0.5021, 0.5828], ["Ga", 0.6701, 0.8338, 0.5793], ["Ga", 0.4975, 0.9966, 0.58], ["Ga", 0.6656, 0.3304, 0.5808], ["Ga", 0.8307, 0.6631, 0.58], ["Ga", 0.8346, 0.1637, 0.5786], ["N", 0.1679, 0.668, 0.568], ["N", 0.3283, 0.9967, 0.5687], ["N", 0.169, 0.167, 0.5682], ["N", 0.3357, 0.5, 0.5676], ["N", 0.5011, 0.8325, 0.5673], ["N", 0.5002, 0.3316, 0.5684], ["N", 0.6672, 0.6668, 0.5668], ["N", 0.8369, 0.9992, 0.5667], ["N", 0.6655, 0.1635, 0.567], ["N", 0.8337, 0.4954, 0.5676], ["N", 0.9985, 0.834, 0.5685], ["N", 0.0025, 0.3316, 0.5664], ["Ga", 0.167, 0.6678, 0.5275], ["Ga", 0.3316, 0.9992, 0.5279], ["Ga", 0.167, 0.1666, 0.5274], ["Ga", 0.3342, 0.5001, 0.5274], ["Ga", 0.5002, 0.8333, 0.5269], ["Ga", 0.4999, 0.3333, 0.5277], ["Ga", 0.6664, 0.6663, 0.527], ["Ga", 0.8344, 0.9996, 0.5267], ["Ga", 0.6663, 0.1664, 0.5269], ["Ga", 0.8331, 0.4991, 0.5271], ["Ga", 0.0003, 0.8339, 0.5279], ["Ga", 0.0008, 0.3334, 0.5266], ["N", 0.0, 0.5, 0.5138], ["N", 0.1667, 0.8333, 0.5138], ["N", 0.0, 0.0, 0.5138], ["N", 0.1667, 0.3333, 0.5138], ["N", 0.3333, 0.6667, 0.5138], ["N", 0.3333, 0.1667, 0.5138], ["N", 0.5, 0.5, 0.5138], ["N", 0.6667, 0.8333, 0.5138], ["N", 0.5, 0.0, 0.5138], ["N", 0.6667, 0.3333, 0.5138], ["N", 0.8333, 0.6667, 0.5138], ["N", 0.8333, 0.1667, 0.5138], ["Ga", 0.0, 0.5, 0.4733], ["Ga", 0.1667, 0.8333, 0.4733], ["Ga", 0.0, 0.0, 0.4733], ["Ga", 0.1667, 0.3333, 0.4733], ["Ga", 0.3333, 0.6667, 0.4733], ["Ga", 0.3333, 0.1667, 0.4733], ["Ga", 0.5, 0.5, 0.4733], ["Ga", 0.6667, 0.8333, 0.4733], ["Ga", 0.5, 0.0, 0.4733], ["Ga", 0.6667, 0.3333, 0.4733], ["Ga", 0.8333, 0.6667, 0.4733], ["Ga", 0.8333, 0.1667, 0.4733], ["N", 0.1667, 0.6667, 0.46], ["N", 0.3333, 1.0, 0.46], ["N", 0.1667, 0.1667, 0.46], ["N", 0.3333, 0.5, 0.46], ["N", 0.5, 0.8333, 0.46], ["N", 0.5, 0.3333, 0.46], ["N", 0.6667, 0.6667, 0.46], ["N", 0.8333, 1.0, 0.46], ["N", 0.6667, 0.1667, 0.46], ["N", 0.8333, 0.5, 0.46], ["N", 0.0, 0.8333, 0.46], ["N", 1.0, 0.3333, 0.46], ["Ga", 0.1667, 0.6667, 0.4195], ["Ga", 0.3333, 1.0, 0.4195], ["Ga", 0.1667, 0.1667, 0.4195], ["Ga", 0.3333, 0.5, 0.4195], ["Ga", 0.5, 0.8333, 0.4195], ["Ga", 0.5, 0.3333, 0.4195], ["Ga", 0.6667, 0.6667, 0.4195], ["Ga", 0.8333, 1.0, 0.4195], ["Ga", 0.6667, 0.1667, 0.4195], ["Ga", 0.8333, 0.5, 0.4195], ["Ga", 0.0, 0.8333, 0.4195], ["Ga", 1.0, 0.3333, 0.4195], ["N", 0.0, 0.5, 0.4063], ["N", 0.1667, 0.8333, 0.4063], ["N", 0.0, 0.0, 0.4063], ["N", 0.1667, 0.3333, 0.4063], ["N", 0.3333, 0.6667, 0.4063], ["N", 0.3333, 0.1667, 0.4063], ["N", 0.5, 0.5, 0.4063], ["N", 0.6667, 0.8333, 0.4063], ["N", 0.5, 0.0, 0.4063], ["N", 0.6667, 0.3333, 0.4063], ["N", 0.8333, 0.6667, 0.4063], ["N", 0.8333, 0.1667, 0.4063], ["Ga", 0.0, 0.5, 0.3658], ["Ga", 0.1667, 0.8333, 0.3658], ["Ga", 0.0, 0.0, 0.3658], ["Ga", 0.1667, 0.3333, 0.3658], ["Ga", 0.3333, 0.6667, 0.3658], ["Ga", 0.3333, 0.1667, 0.3658], ["Ga", 0.5, 0.5, 0.3658], ["Ga", 0.6667, 0.8333, 0.3658], ["Ga", 0.5, 0.0, 0.3658], ["Ga", 0.6667, 0.3333, 0.3658], ["Ga", 0.8333, 0.6667, 0.3658], ["Ga", 0.8333, 0.1667, 0.3658], ["N", 0.1667, 0.6667, 0.3525], ["N", 0.3333, 1.0, 0.3525], ["N", 0.1667, 0.1667, 0.3525], ["N", 0.3333, 0.5, 0.3525], ["N", 0.5, 0.8333, 0.3525], ["N", 0.5, 0.3333, 0.3525], ["N", 0.6667, 0.6667, 0.3525], ["N", 0.8333, 1.0, 0.3525], ["N", 0.6667, 0.1667, 0.3525], ["N", 0.8333, 0.5, 0.3525], ["N", 0.0, 0.8333, 0.3525], ["N", 1.0, 0.3333, 0.3525], ["H", 0.3333, 1.0, 0.3314], ["H", 0.1667, 0.1667, 0.3314], ["H", 0.3333, 0.5, 0.3314], ["H", 0.5, 0.8333, 0.3314], ["H", 0.6667, 0.6667, 0.3314], ["H", 0.6667, 0.1667, 0.3314], ["H", 0.8333, 0.5, 0.3314], ["H", 0.0, 0.8333, 0.3314], ["H", 1.0, 0.3333, 0.3314], ["Ga", 0.0045, 0.5036, 0.9998], ["Ga", 0.1662, 0.8316, 0.9996], ["Ga", 0.9981, 0.002, 0.9997], ["Ga", 0.166, 0.3329, 0.0003], ["Ga", 0.3326, 0.6649, 0.9985], ["Ga", 0.3335, 0.1707, 0.9992], ["Ga", 0.5018, 0.5012, 0.0017], ["Ga", 0.6649, 0.8374, 0.9998], ["Ga", 0.4994, 0.0037, 0.9988], ["Ga", 0.6661, 0.3347, 0.0012], ["Ga", 0.8291, 0.6689, 0.0004], ["Ga", 0.8329, 0.1675, 0.0023], ["N", 0.1713, 0.6703, 0.0138], ["N", 0.3325, 0.0024, 0.0119], ["N", 0.1662, 0.1659, 0.013], ["N", 0.3327, 0.4996, 0.0133], ["N", 0.497, 0.8359, 0.012], ["N", 0.4989, 0.3312, 0.0143], ["N", 0.6653, 0.6716, 0.014], ["N", 0.8321, 0.0001, 0.0141], ["N", 0.6644, 0.1665, 0.0136], ["N", 0.8351, 0.5035, 0.0127], ["N", 0.9998, 0.8348, 0.0123], ["N", 0.0007, 0.3355, 0.0136], ["Ga", 0.1679, 0.6674, 0.0537], ["Ga", 0.3334, 0.0005, 0.0531], ["Ga", 0.1668, 0.1665, 0.0535], ["Ga", 0.333, 0.5002, 0.0536], ["Ga", 0.4992, 0.8335, 0.053], ["Ga", 0.4995, 0.3325, 0.0541], ["Ga", 0.6666, 0.6677, 0.054], ["Ga", 0.8331, 0.9994, 0.054], ["Ga", 0.6658, 0.1662, 0.0539], ["Ga", 0.8341, 0.5008, 0.0535], ["Ga", 0.0002, 0.8337, 0.0533], ["Ga", 0.0006, 0.3342, 0.0539], ["N", 0.0, 0.5, 0.067], ["N", 0.1667, 0.8333, 0.067], ["N", 0.0, 0.0, 0.067], ["N", 0.1667, 0.3333, 0.067], ["N", 0.3333, 0.6667, 0.067], ["N", 0.3333, 0.1667, 0.067], ["N", 0.5, 0.5, 0.067], ["N", 0.6667, 0.8333, 0.067], ["N", 0.5, 0.0, 0.067], ["N", 0.6667, 0.3333, 0.067], ["N", 0.8333, 0.6667, 0.067], ["N", 0.8333, 0.1667, 0.067], ["Ga", 0.0, 0.5, 0.1075], ["Ga", 0.1667, 0.8333, 0.1075], ["Ga", 0.0, 0.0, 0.1075], ["Ga", 0.1667, 0.3333, 0.1075], ["Ga", 0.3333, 0.6667, 0.1075], ["Ga", 0.3333, 0.1667, 0.1075], ["Ga", 0.5, 0.5, 0.1075], ["Ga", 0.6667, 0.8333, 0.1075], ["Ga", 0.5, 0.0, 0.1075], ["Ga", 0.6667, 0.3333, 0.1075], ["Ga", 0.8333, 0.6667, 0.1075], ["Ga", 0.8333, 0.1667, 0.1075], ["N", 0.1667, 0.6667, 0.1208], ["N", 0.3333, 1.0, 0.1208], ["N", 0.1667, 0.1667, 0.1208], ["N", 0.3333, 0.5, 0.1208], ["N", 0.5, 0.8333, 0.1208], ["N", 0.5, 0.3333, 0.1208], ["N", 0.6667, 0.6667, 0.1208], ["N", 0.8333, 1.0, 0.1208], ["N", 0.6667, 0.1667, 0.1208], ["N", 0.8333, 0.5, 0.1208], ["N", 0.0, 0.8333, 0.1208], ["N", 1.0, 0.3333, 0.1208], ["Ga", 0.1667, 0.6667, 0.1613], ["Ga", 0.3333, 1.0, 0.1613], ["Ga", 0.1667, 0.1667, 0.1613], ["Ga", 0.3333, 0.5, 0.1613], ["Ga", 0.5, 0.8333, 0.1613], ["Ga", 0.5, 0.3333, 0.1613], ["Ga", 0.6667, 0.6667, 0.1613], ["Ga", 0.8333, 1.0, 0.1613], ["Ga", 0.6667, 0.1667, 0.1613], ["Ga", 0.8333, 0.5, 0.1613], ["Ga", 0.0, 0.8333, 0.1613], ["Ga", 1.0, 0.3333, 0.1613], ["N", 0.0, 0.5, 0.1745], ["N", 0.1667, 0.8333, 0.1745], ["N", 0.0, 0.0, 0.1745], ["N", 0.1667, 0.3333, 0.1745], ["N", 0.3333, 0.6667, 0.1745], ["N", 0.3333, 0.1667, 0.1745], ["N", 0.5, 0.5, 0.1745], ["N", 0.6667, 0.8333, 0.1745], ["N", 0.5, 0.0, 0.1745], ["N", 0.6667, 0.3333, 0.1745], ["N", 0.8333, 0.6667, 0.1745], ["N", 0.8333, 0.1667, 0.1745], ["Ga", 0.0, 0.5, 0.215], ["Ga", 0.1667, 0.8333, 0.215], ["Ga", 0.0, 0.0, 0.215], ["Ga", 0.1667, 0.3333, 0.215], ["Ga", 0.3333, 0.6667, 0.215], ["Ga", 0.3333, 0.1667, 0.215], ["Ga", 0.5, 0.5, 0.215], ["Ga", 0.6667, 0.8333, 0.215], ["Ga", 0.5, 0.0, 0.215], ["Ga", 0.6667, 0.3333, 0.215], ["Ga", 0.8333, 0.6667, 0.215], ["Ga", 0.8333, 0.1667, 0.215], ["N", 0.1667, 0.6667, 0.2283], ["N", 0.3333, 1.0, 0.2283], ["N", 0.1667, 0.1667, 0.2283], ["N", 0.3333, 0.5, 0.2283], ["N", 0.5, 0.8333, 0.2283], ["N", 0.5, 0.3333, 0.2283], ["N", 0.6667, 0.6667, 0.2283], ["N", 0.8333, 1.0, 0.2283], ["N", 0.6667, 0.1667, 0.2283], ["N", 0.8333, 0.5, 0.2283], ["N", 0.0, 0.8333, 0.2283], ["N", 1.0, 0.3333, 0.2283], ["H", 0.3333, 1.0, 0.2494], ["H", 0.1667, 0.1667, 0.2494], ["H", 0.3333, 0.5, 0.2494], ["H", 0.5, 0.8333, 0.2494], ["H", 0.6667, 0.6667, 0.2494], ["H", 0.6667, 0.1667, 0.2494], ["H", 0.8333, 0.5, 0.2494], ["H", 0.0, 0.8333, 0.2494], ["H", 1.0, 0.3333, 0.2494], ["Ga", 0.9142, 0.4097, 0.9066], ["Ga", 0.1739, 0.1835, 0.637], ["O", 0.8845, 0.4479, 0.87], ["Sn", 0.3381, 0.4606, 0.7377], ["O", 0.9745, 0.8063, 0.921], ["O", 0.6648, 0.9988, 0.6583], ["Ga", 0.3596, 0.7419, 0.8273], ["Ga", 0.8229, 0.2719, 0.7345], ["O", 0.3977, 0.6293, 0.7131], ["O", 0.523, 0.4804, 0.9652], ["O", 0.5861, 0.4192, 0.8267], ["O", 0.6753, 0.1219, 0.7186], ["O", 0.814, 0.6321, 0.6171], ["Sn", 0.0313, 0.3084, 0.7779], ["Ga", 0.3856, 0.3489, 0.9424], ["O", 0.053, 0.5365, 0.9634], ["Ga", 0.8401, 0.3229, 0.6316], ["Ga", 0.9614, 0.6181, 0.851], ["O", 0.8254, 0.1695, 0.9642], ["O", 0.3884, 0.3005, 0.7904], ["O", 0.85, 0.9476, 0.827], ["Ga", 0.3249, 0.0038, 0.9445], ["Ga", 0.8125, 0.5559, 0.6919], ["O", 0.5551, 0.6965, 0.6603], ["O", 0.2543, 0.5902, 0.8537], ["O", 0.07, 0.136, 0.7796], ["O", 0.5143, 0.1291, 0.6714], ["O", 0.0262, 0.3424, 0.9224], ["O", 0.1782, 0.8374, 0.9609], ["O", 0.4021, 0.1123, 0.8367], ["O", 0.6531, 0.5286, 0.6748], ["O", 0.8786, 0.0365, 0.9152], ["O", 0.5222, 0.5123, 0.6193], ["O", 0.0078, 0.0426, 0.6203], ["Ga", 0.8319, 0.1284, 0.889], ["O", 0.5502, 0.8748, 0.8185], ["Ga", 0.4871, 0.1464, 0.6345], ["O", 0.991, 0.2981, 0.7134], ["O", 0.104, 0.8659, 0.8191], ["O", 0.1415, 0.6119, 0.9141], ["Ga", 0.3978, 0.2747, 0.8295], ["O", 0.9302, 0.728, 0.7117], ["Ga", 0.1841, 0.5029, 0.6343], ["O", 0.129, 0.8109, 0.6215], ["Ga", 0.9892, 0.4459, 0.6898], ["O", 0.6625, 0.8521, 0.9613], ["O", 0.8581, 0.1505, 0.7611], ["Sn", 0.8497, 0.3033, 0.8386], ["Ga", 0.705, 0.6836, 0.7507], ["O", 0.1609, 0.3195, 0.962], ["O", 0.216, 0.4556, 0.7671], ["O", 0.8615, 0.7772, 0.6596], ["O", 0.7716, 0.8509, 0.7705], ["O", 0.81, 0.6717, 0.9621], ["Ga", 0.5099, 0.5399, 0.9007], ["O", 0.2736, 0.3111, 0.8467], ["O", 0.2715, 0.8425, 0.7169], ["Ga", 0.0848, 0.7324, 0.7275], ["Ga", 0.6931, 0.8441, 0.8068], ["Ga", 0.2441, 0.1585, 0.7694], ["O", 0.5331, 0.5939, 0.8664], ["O", 0.6823, 0.1992, 0.8156], ["Ga", 0.6566, 0.5946, 0.8431], ["O", 0.9732, 0.012, 0.9617], ["O", 0.2477, 0.2431, 0.7353], ["Ga", 0.682, 0.1824, 0.9463], ["Ga", 0.8724, 0.8539, 0.6949], ["O", 0.3323, 0.167, 0.6218], ["Ga", 0.6709, 0.6281, 0.6411], ["Ga", 0.6838, 0.1368, 0.6821], ["Ga", 0.8256, 0.0137, 0.638], ["O", 0.675, 0.3321, 0.9628], ["O", 0.336, 0.666, 0.619], ["O", 0.7142, 0.1039, 0.8609], ["Ga", 0.3017, 0.2301, 0.6984], ["O", 0.3673, 0.8237, 0.6708], ["Ga", 0.0392, 0.6684, 0.9394], ["O", 0.5021, 0.0344, 0.959], ["Ga", 0.9658, 0.8901, 0.8375], ["Ga", 0.0032, 0.1577, 0.6967], ["Ga", 0.2471, 0.9466, 0.8463], ["Ga", 0.1604, 0.3818, 0.8488], ["Ga", 0.5614, 0.041, 0.8364], ["O", 0.8936, 0.0164, 0.6733], ["O", 0.6625, 0.294, 0.6197], ["O", 0.1072, 0.9856, 0.8644], ["O", 0.3478, 0.6447, 0.9604], ["Ga", 0.1078, 0.8918, 0.8953], ["O", 0.252, 0.0025, 0.7668], ["O", 0.0088, 0.4709, 0.6177], ["O", 0.9104, 0.3957, 0.7656], ["O", 0.3777, 0.882, 0.8536], ["O", 0.7408, 0.5542, 0.771], ["Ga", 0.9, 0.5431, 0.7805], ["O", 0.9656, 0.0065, 0.7216], ["O", 0.1697, 0.5166, 0.6708], ["Ga", 0.1853, 0.8441, 0.7862], ["O", 0.7549, 0.2221, 0.9115], ["O", 0.6391, 0.7044, 0.9203], ["Ga", 0.9797, 0.1806, 0.9441], ["O", 0.9827, 0.2752, 0.8681], ["O", 0.2849, 0.9778, 0.9086], ["O", 0.9153, 0.5156, 0.8184], ["O", 0.3319, 0.1707, 0.9593], ["O", 0.5175, 0.5529, 0.7588], ["O", 0.4758, 0.9844, 0.6183], ["O", 0.1678, 0.2334, 0.6739], ["O", 0.033, 0.3438, 0.8183], ["Ga", 0.3549, 0.9715, 0.6891], ["O", 0.9418, 0.5698, 0.6652], ["Sn", 0.8262, 0.8458, 0.9379], ["Ga", 0.5627, 0.478, 0.7902], ["O", 0.6155, 0.6538, 0.8103], ["O", 0.5466, 0.406, 0.9171], ["Ga", 0.2747, 0.6772, 0.6972], ["O", 0.261, 0.7439, 0.7987], ["O", 0.1209, 0.7524, 0.8711], ["O", 0.6791, 0.8579, 0.6174], ["O", 0.8242, 0.4195, 0.7117], ["O", 0.3364, 0.4592, 0.9203], ["O", 0.8637, 0.5253, 0.9252], ["Ga", 0.9128, 0.0196, 0.7571], ["Ga", 0.9699, 0.7135, 0.641], ["Ga", 0.2752, 0.7161, 0.8852], ["O", 0.1847, 0.3443, 0.6193], ["O", 0.8429, 0.1679, 0.6166], ["Sn", 0.502, 0.8293, 0.6417], ["O", 0.4336, 0.7799, 0.9062], ["O", 0.4268, 0.4175, 0.7041], ["O", 0.6978, 0.7323, 0.7145], ["Ga", 0.5424, 0.6036, 0.6925], ["O", 0.1046, 0.5844, 0.7159], ["O", 0.0364, 0.7115, 0.7649], ["Ga", 0.6946, 0.4917, 0.9431], ["Ga", 0.1877, 0.4944, 0.9392], ["Ga", 0.5045, 0.7476, 0.9369], ["O", 0.8499, 0.701, 0.8507], ["O", 0.2575, 0.0609, 0.6863], ["O", 0.8508, 0.2852, 0.6674]]}, "definitions": "The barrier for holes is the channel's valence edge less the insulator's, and that for electrons is the insulator's conduction edge less the channel's. By our own rule, the glass's valence edge passes over one filled level for every 20 anions, which in oxides usually puts it 0.2 to 0.7 eV under the highest, and with nitrogen can put it further. Its conduction edge passes over up to as many empty levels that are spread over fewer than ten atoms.", "run_times": ["r²SCAN and HSE06 on the channel's crystal (4 atoms): 11 s on 16 vCPUs (Intel Xeon).", "melt, quench and vibrations of the glass with PET-MAD, 6 runs (125 atoms): 1,411 to 2,891 s each on 4 vCPUs (AMD EPYC, Intel Xeon).", "r²SCAN relaxation of the glass in the DFT code, 6 runs (125 atoms): 175 to 700 s each on 16 vCPUs (Intel Xeon).", "levels of the glass in the DFT code, once with HSE06 and twice with dielectric-dependent PBE0, 6 runs (125 atoms): 685 to 1,066 s each on 16 vCPUs (Intel Xeon).", "melt and quench of the insulator on the channel with PET-MAD, 10 runs (307 atoms): 1,466 to 2,590 s each on 16 vCPUs (AMD EPYC).", "r²SCAN relaxation of the stack in the DFT code, 10 runs (397 atoms): 302 to 937 s each on 16 vCPUs (AMD EPYC, Intel Xeon)."]}